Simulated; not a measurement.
{"formula": "Au6Zn5Ga", "space_group": "Cmmm", "property": "orbital make-up of the electronic states", "method": {"name": "r²SCAN, with Löwdin's projections of the states", "program": "our DFT code", "known_error": "In our tests on 61 crystals, our DFT code and VASP agreed within 0.05 eV on a centre and 1 point on a share nine times in ten, but another choice of orbitals often changes a share by 10 to 60% of itself, and typically moves a centre by 0.1 eV, or by 0.3 for an early metal's d and 0.7 for a metal's p."}, "notes": ["Our DFT code projects the states on free atoms' orbitals, made orthogonal by Löwdin's method, and our own script averages over energy, so counts and shares are approximate.", "A shell's centre is the mean energy of the middle 80% of its filled states, over all its element's atoms, and its marks are the means around their 10% and 90% points. Its count includes its share of the bonds, so a formally empty shell has one too.", "In our tests against measurement (in arXiv:1505.05245 and arXiv:2007.11150), r²SCAN put the d states of Zn and Cd 1.6 to 3.2 eV too high.", "Energies are from the Fermi level, and states are counted down to −12 eV, or −17 for Zn 3d, Ga 4s and Ga 4p. A shell may have gaps between its marks, so its centre is a mean and needn't be a level. Weight in a distant band can pull a mark far out, and the centre too.", "Densities of states are of both spins, and are converged to about 5%, except beside narrow peaks and in dips. Those at the Fermi level are averaged over about 0.1 eV, so beside a steep edge they take in its tail.", "These states are calculated without spin–orbit coupling, which would split Au 5d."], "caution": "Some of these results are doubtful; see the notes after them.", "values": {"filled_shells": {"Au 5d": {"electrons_per_atom": 9.7, "centre_eV": -5.25, "lower_mark_eV": -7.2, "upper_mark_eV": -3.8}, "Zn 3d": {"electrons_per_atom": 10.0, "centre_eV": -8.01, "lower_mark_eV": -8.4, "upper_mark_eV": -6.9}, "Ga 4s": {"electrons_per_atom": 1.5, "centre_eV": -7.05, "lower_mark_eV": -10.3, "upper_mark_eV": -1.2}, "Ga 4p": {"electrons_per_atom": 2.9, "centre_eV": -4.42, "lower_mark_eV": -8.5, "upper_mark_eV": -0.8}}, "states_at_the_fermi_level_per_eV_per_atom": 0.23, "mean_states_per_eV_per_atom_in_ranges_from_the_fermi_level": {"−1.5 to 0 eV": 0.25, "−0.3 to 0 eV": 0.24, "0 to 0.3 eV": 0.22, "0 to 1.5 eV": 0.24}, "shares_at_the_fermi_level_percent": {"Au 5d": 13, "Ga 4p": 12, "Ga 4s": 4, "Zn 3d": 1, "the rest": 71}, "states_at_the_fermi_level_per_eV_per_atom_of_its_element": {"Au 5d": 0.059, "Zn 3d": 0.005, "Ga 4s": 0.12, "Ga 4p": 0.33}}, "structure": {"cell": {"a": 4.422, "b": 13.302, "c": 6.438}, "sites": [["Au", "4k", 0, 0, 0.2509], ["Au", "8n", 0, 0.333, 0.2472], ["Zn", "2b", 0.5, 0, 0], ["Zn", "4i", 0, 0.1659, 0], ["Zn", "4j", 0, 0.1701, 0.5], ["Ga", "2c", 0.5, 0, 0.5]], "relaxed_in": "r²SCAN", "starting_structure": "a calculated one from the Alexandria database"}, "ground_state": {"method": "r²SCAN", "program": "our DFT code", "energy_above_hull_meV_per_atom": 44, "magnetic_order": "none"}, "notes_on_the_results": {"notes": ["Within 1.5 eV of the Fermi level the density of states, per eV and atom and averaged over about 0.1 eV, is highest (0.29) at the upper end of that range. Within 1.5 eV of the Fermi level it is lowest (0.21) at +0.30 eV.", "The rest of the states lies in shells that aren't named, such as most elements' outer s, or in no orbital, as between the atoms. At the Fermi level it is so large that the named shells are a poor description. Most metals' empty p shells aren't projected on, so their neighbours' counts and shares take in part of that weight.", "The remaining notes are on the crystal's structure and ground state.", "The crystal's relaxation began in space group C2/m with 12 atoms in the primitive cell, and ended within 0.03 Å of the higher symmetry of space group Cmmm."]}, "run_times": {"this_property": ["Our DFT code, r²SCAN single point with density of states (12 atoms, 486 k-points, 2,560-point k-mesh for the density of states): 82 s on 16 vCPUs (Intel Xeon)."]}}